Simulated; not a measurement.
{"formula": "Ca2Pt2InGe3", "space_group": "Cm", "property": "Bader charges", "method": {"name": "r²SCAN, with Bader's analysis of the density", "program": "our DFT code", "known_error": "In our tests on over 100 crystals, our DFT code's and VASP's mean charges of an element differed by 0.01 e in the median, and by about 0.3 e at most, in perchlorates, where our DFT code's match a calculation with all the electrons."}, "notes": ["Sites are numbered by element in the order of the structure's list, and are given only where an element's atoms differ by 0.05 e or more.", "A Bader charge is not an oxidation state: in a salt it's usually smaller, and in an alloy it also counts how the atoms share the space.", "Our own script averages the atoms' charges, and gives any maximum of the density on a bond between two like atoms of a non-metal or metalloid to those atoms.", "Electrons between the atoms, as in an electride, count as an atom's unless the density has a maximum there.", "The values leave out spin–orbit coupling."], "values": {"mean_charges_e": {"Ca": 1.39, "Pt": -1.32, "In": 0.2, "Ge": -0.11}, "charges_of_unlike_sites_e": {"Pt1": -1.27, "Pt2": -1.36, "Ge1": -0.11, "Ge2": -0.06, "Ge3": -0.16}, "mean_basin_volumes_Å3": {"Ca": 13.4, "Pt": 24.8, "In": 22.6, "Ge": 20.2}}, "structure": {"cell": {"a": 10.619, "b": 4.292, "c": 7.013, "beta": 91.43}, "sites": [["Ca", "2a", 0, 0, 0], ["Ca", "2a", 0.1545, 0, 0.5237], ["Pt", "2a", 0.2748, 0, 0.0118], ["Pt", "2a", 0.8698, 0, 0.5434], ["In", "2a", 0.4448, 0, 0.3187], ["Ge", "2a", 0.4331, 0, 0.7242], ["Ge", "2a", 0.7106, 0, 0.8241], ["Ge", "2a", 0.7279, 0, 0.2236]], "relaxed_in": "r²SCAN", "starting_structure": "a calculated one from the Open Quantum Materials Database"}, "ground_state": {"method": "r²SCAN", "program": "our DFT code", "energy_above_hull_meV_per_atom": 65, "magnetic_order": "none"}, "run_times": {"this_property": ["Our DFT code, r²SCAN single point with Bader charges (8 atoms, 576 k-points): 18 s on 16 vCPUs (AMD EPYC)."]}}